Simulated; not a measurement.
{"formula": "KCr2O4", "space_group": "P2/m", "property": "plasma frequency and Fermi velocity", "method": {"name": "r²SCAN+U (U = 1 eV on Cr)", "program": "The DFT code and BoltzTraP2 26.3.1", "known_error": "In our tests on 28 metals, its plasma frequencies missed the measured ones by 13% in the median and were mostly too high, most of all in the magnets Fe and FeSn, at 1.7 and 2.6 times the measured."}, "notes": ["BoltzTraP2 interpolated the bands from 4422 irreducible k-points. The sums over the Fermi surface are at 300 K, without spin–orbit coupling. The plasma frequency is Drude's, unscreened. All electrons are taken to have one mean free path λ, which isn't calculated. Correlations that make electrons heavier are left out.", "These figures depend on the U, and this method can leave a real Mott insulator metallic.", "These are the figures of the magnetic order that is given, and can change much with that order.", "The remaining notes are on the crystal's structure and ground state.", "r²SCAN+U can choose the wrong magnetic order, or give one to a crystal that really has none."], "caution": "The crystal's structure or ground state is in some doubt; see the notes after the results.", "structure": {"cell": {"a": 5.015, "b": 2.965, "c": 6.444, "beta": 105.6}, "sites": [["K", "1a", 0, 0, 0], ["Cr", "1f", 0, 0.5, 0.5], ["Cr", "1g", 0.5, 0, 0.5], ["O", "2m", 0.2191, 0, 0.6562], ["O", "2n", 0.2785, 0.5, 0.3395]], "relaxed_in": "r²SCAN+U (U = 1 eV on Cr)", "starting_structure": "a guess, made by putting other elements into another crystal's structure, and relaxing or resizing it with learned potentials"}, "values": {"plasma_frequency_eV": 1.38, "rms_fermi_velocity_1e5_m_per_s": 1.48, "resistivity_times_mean_free_path_1e-16_ohm_m2": 44.8, "lowest_plasma_frequency_eV": 0.21, "highest_plasma_frequency_eV": 1.79, "resistivity_times_mean_free_path_along_best_axis_1e-16_ohm_m2": 29.4, "resistivity_times_mean_free_path_along_worst_axis_1e-16_ohm_m2": 731, "spin_polarisation_of_current_percent": 100}, "ground_state": {"method": "r²SCAN+U", "program": "dft", "energy_above_hull_meV_per_atom": 77, "magnetic_order": "ferromagnetic", "kind_of_order_is_decided_in_this_method": false}, "notes_on_the_results": {"notes": ["The plasma frequency is 1.79 eV along b, 1.58 along a and 0.21 normal to the ab plane, with a root mean square of 1.38.", "The resistivity times λ is 29.4 × 10⁻¹⁶ Ω m² along b, 31.6 along a and 731 normal to the ab plane, with a harmonic mean of 44.8.", "The mean plasma frequency is 1.38 eV for the majority spin and 0.00 eV for the minority spin, which add in squares. In these sums the two spins have 0.44 and 0.00 states per eV and atom. With one relaxation time, the current's spin polarisation is 100%, in favour of the majority spin.", "The remaining notes are on the crystal's structure and ground state.", "The crystal's relaxation began in space group P-1 with 7 atoms in the primitive cell, and ended within 0.03 Å of the higher symmetry of space group P2/m.", "Learned potentials relaxed some other structures of this formula and put them higher, and DFT didn't calculate them, so one may still be lower.", "The magnetic order is undecided, since the lowest states are too close to rank with confidence.", "The crystal comes out as a metal with its U, which suits insulators: a U favours moments, and an order of charges or orbitals that would open a gap can be missed."]}, "run_times": {"this_property": ["r²SCAN+U single point with band energies, 11 runs (7 atoms, 960 k-points, spin-polarised): from 15 s (bands at 320 k-points) to 39 s (bands at 1,106 k-points) on 16 vCPUs, summing to 4.8 min.", "BoltzTraP2, band interpolation and Boltzmann transport, 3 runs (7 atoms, 4 bands): from 3 s (216 irreducible k-points) to 11 s (1,629 irreducible k-points) on 4 vCPUs (AMD EPYC), summing to 17 s.", "BoltzTraP2, band interpolation and Boltzmann transport (7 atoms, 4 bands, 4,422 irreducible k-points): 42 s on 32 vCPUs (AMD EPYC).", "Together these used 1.7 vCPU-hours."]}}